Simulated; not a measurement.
{"formula": "Si2BP", "space_group": "I-42d", "property": "quasiparticle band gap", "method": {"name": "G₀W₀ from r²SCAN, without phonons or spin–orbit coupling", "program": "dft", "known_error": "In our tests on 44 semiconductors without heavy atoms, none an oxide, G₀W₀ from r²SCAN missed the measured band gap by 0.15 eV on average, and was more often too wide."}, "notes": ["The DFT code gives the quasiparticle levels, and our own scripts extrapolate them in plane waves and k-points and interpolate them onto a denser mesh of k-points.", "Coordinates of k are in the reciprocal axes of the conventional cell."], "caution": "Some of these results are doubtful; see the notes after them.", "values": {"band_gap_eV": 1.07, "gap_type": "direct, or nearly so", "valence_top_at": "Γ", "conduction_bottom_at": "Γ", "least_direct_gap_eV": 1.07, "numerical_error_eV": 0.05, "quasiparticle_weight_at_valence_top": 0.78, "quasiparticle_weight_at_conduction_bottom": 0.8, "gap_between_the_same_states_in_r²SCAN_eV": 0.55, "gap_between_the_same_states_with_bare_exchange_eV": 5.7}, "structure": {"cell": {"a": 4.966, "c": 9.861}, "sites": [["Si", "8d", 0.2011, 0.25, 0.125], ["B", "4a", 0, 0, 0], ["P", "4b", 0, 0, 0.5]], "relaxed_in": "r²SCAN", "starting_structure": "a calculated one from the Alexandria database"}, "ground_state": {"method": "r²SCAN", "program": "dft", "energy_above_hull_meV_per_atom": 38, "band_gap_eV": 0.55, "magnetic_order": "none"}, "notes_on_the_results": {"notes": ["Those differ slightly, which adds to the error of any difference between the runs, and can by itself fail a check.", "Other k-points, in another valley or along a flat band, lie so near an edge in energy that whether the gap is direct is too close to tell. Taken at face value, the conduction band is 0.04 eV higher at a point near k = (0, 0, 0.9) than at Γ.", "On 128 k-points, with the screening and the empty bands cut off at 100 eV, G₀W₀'s gap is an unconverged 0.88 eV. Extrapolating the mesh, from 64 and 128 points, changes that by +0.01 eV. Extrapolating the basis, by runs with harder PAW files and cutoffs of up to 400 eV on a coarser mesh, and by a remainder that is fitted to higher cutoffs in small cells, changes it by +0.18 eV. The numerical error is about ±0.05 eV, mostly from the basis."]}, "run_times": {"this_property": ["G₀W₀@r²SCAN quasiparticle energies with their ground state, 3 runs (8 atoms, 292 bands, 100 eV screening cutoff): from 5 s (2×2×2 k-mesh) to 50 s (128 k-points) on 4 vCPUs (AMD EPYC), summing to 78 s.", "G₀W₀@r²SCAN quasiparticle energies with their ground state, 2 runs (8 atoms, 2×2×2 k-mesh): 47 s (601 bands, 165 eV screening cutoff) and 3.4 min (1,174 bands, 260 eV screening cutoff) on 4 vCPUs (AMD EPYC).", "G₀W₀@r²SCAN quasiparticle energies with their ground state (8 atoms, 2×2×2 k-mesh, 2,225 bands, 400 eV screening cutoff): 9.3 min on 16 vCPUs (AMD EPYC).", "r²SCAN single point with band energies (8 atoms, 200 k-points, bands at 19 k-points): 3 s on 4 vCPUs (Intel Xeon 6975P-C).", "Together these used 2.9 vCPU-hours."]}}